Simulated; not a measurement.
{"formula": "LaAgSb2", "space_group": "P4/nmm", "property": "Bader charges", "method": {"name": "r²SCAN+rVV10, with Bader's analysis of the density", "program": "our DFT code", "known_error": "In our tests on over 100 crystals, our DFT code's and VASP's mean charges of an element differed by 0.01 e in the median, and by about 0.3 e at most, in perchlorates, where our DFT code's match a calculation with all the electrons."}, "notes": ["Sites are numbered by element in the order of the structure's list, and are given only where an element's atoms differ by 0.05 e or more.", "A Bader charge is not an oxidation state: in a salt it's usually smaller, and in an alloy it also counts how the atoms share the space.", "Our own script averages the atoms' charges, and gives any maximum of the density on a bond between two like atoms of a non-metal or metalloid to those atoms.", "Electrons between the atoms, as in an electride, count as an atom's unless the density has a maximum there.", "The values leave out spin–orbit coupling."], "values": {"mean_charges_e": {"La": 1.52, "Ag": -0.16, "Sb": -0.68}, "charges_of_unlike_sites_e": {"Sb1": -0.55, "Sb2": -0.81}, "mean_basin_volumes_Å3": {"La": 22.9, "Ag": 20.3, "Sb": 31.2}}, "structure": {"origin_choice": 2, "cell": {"a": 4.389, "c": 10.974}, "sites": [["La", "2c", 0.25, 0.25, 0.2612], ["Ag", "2a", 0.75, 0.25, 0], ["Sb", "2b", 0.75, 0.25, 0.5], ["Sb", "2c", 0.25, 0.25, 0.8319]], "relaxed_in": "r²SCAN+rVV10", "starting_structure": "a calculated one from the Materials Project"}, "ground_state": {"method": "r²SCAN+rVV10", "program": "our DFT code", "energy_above_hull_meV_per_atom": 0, "magnetic_order": "none"}, "run_times": {"this_property": ["Our DFT code, r²SCAN+rVV10 single point with Bader charges (8 atoms, 384 k-points): 13 s on 4 vCPUs (AMD EPYC)."]}}